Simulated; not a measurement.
{"material": "amorphous InGaZnO₄", "defect": "Y in place of In", "method": "These results are calculated by density functional theory, in the hybrid HSE06 unless a key names another functional. The film is modelled by 6 periodic cells, with no surface, which were chosen from 8 for a low energy and a wide gap. First the learned potential PET-MAD-S 1.6 quenched them from the melt at about 60 K/ps, with springs to keep hot anions from pairing. r²SCAN then aged each by keeping whichever of over 100 local disturbances lowered it, and r²SCAN+rVV10 relaxed it to zero stress. Plain r²SCAN then relaxed its atoms once more. Each site is a random In atom of a cell. The film only relaxes about the defect, and isn't melted or annealed with it, so an impurity that was there during growth may be bonded otherwise. Our plane-wave PAW DFT code relaxed each charge at fixed volume and spin, first in r²SCAN (500 eV) from distorted starts and from the neighbouring charges' structures, and then in HSE06 (450 eV) from the best of those, at the k-point (¼, ¼, ¼), with Γ too for the band edges. Spin–orbit coupling and zero-point motion are left out. Charged cells have Kumagai and Oba's correction, and vertical levels that of Gake et al., both in our own code, with the film's dielectric constants from perturbation theory in r²SCAN, at Γ in one to three of its cells.", "known_error": "In our tests, mostly on vacancies, H and main-group guests in oxides and nitrides, a site's thermodynamic level in HSE06 moved by 0.05 eV in VASP at the same structures (root mean square), by 0.2 in a cell four times as large, and by 0.2 with 60% more starts, which moved a mean of six sites by 0.1. Most hardly moved, and a few by 1 eV or more. Those starts moved HSE06's vertical levels by 0.4 eV, and formation energies in both HSE06 and r²SCAN by 0.2, apart from two sites in Si₃N₄. Where we compared them, HSE06's gaps of such cells lay from about 1.5 eV under measured ones (SiO₂ and AlN) to about 1 over (Nb₂O₅), so whether a level near an edge is in a real film's gap isn't settled.", "check_against_measurements": "In HSE06, eleven vertical levels in amorphous oxides were 0.9 eV from measured absorption, photoemission and detrapping energies (root mean square), which misses our bar of 0.6, though an absorption also has the attraction that these leave out. The error in a change was 1.2 eV, against 2.1 for predicting none. HSE06's thermodynamic levels in two silicate glasses failed against redox potentials in melts: under 80% of pairs were in order, and changes were worse than predicting none. A melt compensates each charge and these cells don't, and the errors follow the defect's charge, by about 1 eV for each unit.", "definitions": "A level is the Fermi level at which two relaxed charges are equal in energy, whatever barrier lies between them. A vertical level keeps the atoms of its first charge, and has no attraction between electron and hole. Each method's edges are its own highest filled and lowest empty levels of the same cell with nothing added. They can be tail states, and they and the film's own traps can lie on the miscoordinated atoms that a fast quench leaves. U is the level at which a charge gains an electron less that at which it loses one. It is given only at sites where every carrier is on or beside the defect, and the spin on the Y changes in both steps with no bond between anions made or broken, so its mean needn't be the difference of the mean levels. A carrier counts as spread if under about half of it lies in a sphere of 15 atoms' volume. So small a cell can't hold a shallow, hydrogen-like state. A state with no unpaired electron is spin-restricted. Each method has its own state of each charge, which is the lowest that it found, except that one with a spread carrier has to be 0.7 eV lower to count, and one with a carrier trapped elsewhere 0.5 eV. Charges that weren't tried can be lower, as the film itself can trap further carriers. A bond is any contact within 0.45 Å of the covalent radii's sum that no third atom bridges at over 80°. Formation energies have the Fermi level at the method's own valence edge, and exchange atoms with hcp Y and tetragonal In. They leave out what the glass itself gained, where undoing the defect shows a gain. If the Y held all the change, its formal valence would be the charge plus 3. An atom's spin or share is that in its Voronoi cell.", "charges_tried": ["+1", "0", "−1"], "site": "2 of 6", "place_angstrom": [9.11, 10.71, 2.88], "bonds_of_the_In_that_was_there_in_r2scan": "O at 2.11, O at 2.18, O at 2.23, O at 2.26, O at 2.26, O at 2.27 Å", "the_host_cells_atoms_by_number_of_bonds_in_r2scan": {"Ga": {"4": 6, "5": 8, "6": 1}, "In": {"5": 10, "6": 5}, "O": {"3": 24, "4": 36}, "Zn": {"4": 9, "5": 6}}, "structure_before_relaxing_made_from_the_r2scan_host": {"lattice_angstrom": [[10.762, 0.066, 0.097], [0.063, 10.805, 0.177], [0.095, 0.18, 10.939]], "positions_angstrom": {"Ga1": [2.59, 1.94, 9.95], "Ga2": [9.46, 5.18, 1.3], "Ga3": [8.39, 5.13, 3.94], "Ga4": [1.26, 4.55, 8.1], "Ga5": [6.29, 9.72, 11.12], "Ga6": [4.01, 0.73, 1.12], "Ga7": [6.74, 2.55, 2.58], "Ga8": [10.68, 6.8, 5.81], "Ga9": [8.2, 8.57, 4.91], "Ga10": [0.87, 7.82, 10.65], "Ga11": [3.27, 10.95, 4.59], "Ga12": [10.82, 9.31, 8.26], "Ga13": [5.03, 8.96, 6.16], "Ga14": [10.84, 10.17, 5.41], "Ga15": [7.65, 3.0, 7.92], "In16": [9.28, 6.02, 9.02], "In17": [0.11, 2.49, 3.29], "In18": [4.53, 4.32, 8.61], "In19": [1.58, 4.73, 0.12], "In20": [3.79, 6.86, 1.08], "In21": [5.02, 1.25, 7.4], "In22": [2.47, 7.81, 7.76], "In23": [6.45, 4.66, 0.59], "In24": [7.12, 6.26, 6.6], "In25": [5.58, 7.35, 9.18], "In26": [9.94, 1.98, 0.24], "In27": [10.5, 1.49, 8.12], "In28": [7.66, 9.73, 8.04], "In29": [1.54, -0.77, 1.87], "O30": [0.79, 1.58, 9.8], "O31": [6.65, 2.2, 6.33], "O32": [8.01, 4.81, 7.81], "O33": [10.56, 5.55, 7.14], "O34": [3.7, 5.92, 4.23], "O35": [1.93, 3.27, 3.97], "O36": [2.5, 5.78, 7.56], "O37": [8.74, 2.41, 9.47], "O38": [5.19, 3.3, 3.35], "O39": [0.21, 6.23, 1.0], "O40": [3.24, 0.99, 2.78], "O41": [0.17, 4.73, 9.59], "O42": [0.91, 6.65, 4.17], "O43": [9.47, 10.35, 9.03], "O44": [1.7, 10.01, 4.28], "O45": [2.45, 6.85, 10.43], "O46": [6.78, 5.02, 4.88], "O47": [5.78, 6.3, 1.88], "O48": [5.98, 2.78, 8.81], "O49": [10.55, 3.63, 1.44], "O50": [3.52, 1.16, 5.84], "O51": [9.92, 0.97, 4.46], "O52": [4.34, 8.73, 8.19], "O53": [4.11, 3.74, 6.53], "O54": [4.89, 8.53, 10.82], "O55": [5.25, 6.01, 7.52], "O56": [10.02, 9.07, 4.0], "O57": [6.51, 7.97, 5.59], "O58": [0.98, 3.03, 7.03], "O59": [4.65, 9.75, 4.46], "O60": [8.87, 6.41, 2.65], "O61": [7.66, 8.47, 0.38], "O62": [3.41, 2.37, 0.53], "O63": [7.3, 1.08, 3.52], "O64": [8.87, 6.82, 5.34], "O65": [8.54, 0.46, 0.73], "O66": [9.07, 2.29, 6.86], "O67": [7.85, 4.05, 2.41], "O68": [2.81, 10.54, 0.41], "O69": [7.53, 7.61, 8.38], "O70": [5.66, 10.69, 1.51], "O71": [9.84, 4.11, 4.41], "O72": [6.04, 10.35, 6.89], "O73": [6.3, 2.59, 0.79], "O74": [10.92, 0.94, 1.97], "O75": [0.5, 8.24, 6.59], "O76": [1.64, 9.1, 9.21], "O77": [10.29, 7.79, 9.43], "O78": [2.63, 3.78, 9.35], "O79": [3.59, 0.92, 8.82], "O80": [8.37, 5.52, 10.86], "O81": [0.57, 10.71, 7.01], "O82": [2.87, 4.91, 1.76], "O83": [3.44, 7.96, 5.93], "O84": [5.09, 5.59, 10.27], "O85": [6.61, 10.75, 9.64], "O86": [8.71, 9.92, 6.14], "O87": [10.83, 8.96, 1.07], "O88": [7.55, 9.1, 3.23], "O89": [2.63, 8.15, 2.28], "Zn90": [9.31, 9.74, 10.92], "Zn91": [3.38, 3.04, 2.48], "Zn92": [2.5, 2.79, 5.85], "Zn93": [7.36, 7.53, 2.01], "Zn94": [2.01, 5.19, 3.55], "Zn95": [7.1, 1.61, 10.35], "Zn96": [2.75, 7.88, 4.16], "Zn97": [6.07, 10.35, 3.41], "Zn98": [5.56, 3.35, 5.28], "Zn99": [5.35, 5.39, 3.52], "Zn100": [10.04, 3.86, 6.28], "Zn101": [10.63, 7.55, 2.73], "Zn102": [8.13, 1.13, 5.47], "Zn103": [3.49, 9.87, 9.66], "Zn104": [3.84, 5.79, 6.11], "Y105": [9.11, 10.71, 2.88]}}, "gap_in_hse06_ev": 2.61, "gap_in_r2scan_ev": 1.39, "levels": [{"charges": "+1/0", "above_valence_edge_in_hse06_ev": 0.41, "below_conduction_edge_in_hse06_ev": 2.2, "above_valence_edge_in_r2scan_ev": -0.33, "notes_on_hse06": ["Here the spin changes on the atoms beside the Y, and hardly on the Y itself."]}, {"charges": "0/−1", "above_valence_edge_in_hse06_ev": null, "below_conduction_edge_in_hse06_ev": null, "notes_on_hse06": ["Here there is no value, as a carrier is spread over the cell at charge −1."]}], "vertical_levels": [{"from_charge": "+1", "to_charge": "0", "above_valence_edge_in_hse06_ev": 2.38, "below_conduction_edge_in_hse06_ev": 0.23}], "states_in_hse06": [{"charge": "+1", "unpaired_electrons": 1, "carriers": "on or beside the defect", "lowest_of_the_charges_tried_at_fermi_levels": "below 0.41 eV", "formation_energy_in_r2scan_ev": -4.64, "correction_included_in_hse06_ev": 0.12, "bonds_of_the_added_Y": "O at 2.19, O at 2.31, O at 2.31, O at 2.32, O at 2.33, O at 2.40, O at 2.63, O at 2.83 Å", "atoms_with_most_spin": [{"atom": "O74", "spin": 0.57, "from_the_added_atom_angstrom": 2.3, "bonds": "In at 2.14, In at 2.18, Y at 2.33 Å"}, {"atom": "O51", "spin": 0.4, "from_the_added_atom_angstrom": 2.4, "bonds": "Ga at 2.02, In at 2.14, Zn at 2.27, Y at 2.40 Å"}], "other_minima": [{"uncorrected_energy_over_this_in_hse06_ev": 0.06, "unpaired_electrons": 1}, {"uncorrected_energy_over_this_in_hse06_ev": 0.36, "unpaired_electrons": 1}], "unpaired_electrons_tried_in_either_method": [1], "starts": {"HSE06": 4, "r²SCAN": 15}, "largest_force_ev_per_angstrom": 0.038, "relaxed_positions_of_atoms_that_moved_over_0.15_angstrom": {"Ga5": [6.45, 9.77, 11.2], "Ga15": [7.63, 3.0, 7.74], "In19": [1.63, 4.87, 0.12], "In26": [9.9, 2.49, -0.1], "O37": [8.73, 2.46, 9.21], "O51": [10.05, 0.9, 4.26], "O52": [4.31, 8.71, 8.36], "O54": [5.26, 8.4, 10.98], "O57": [6.54, 8.03, 5.81], "O61": [7.98, 8.95, 0.83], "O65": [8.77, 0.86, 0.58], "O66": [9.08, 2.26, 6.66], "O68": [2.92, 10.43, 0.41], "O72": [5.93, 10.38, 7.02], "O74": [10.98, 0.86, 2.23], "O87": [10.88, 9.12, 1.06], "O88": [7.44, 9.02, 3.39], "Zn90": [9.49, 10.11, 10.8], "Zn103": [3.42, 10.0, 9.55], "Y105": [9.01, 10.55, 2.64]}}, {"charge": "0", "unpaired_electrons": 0, "lowest_of_the_charges_tried_at_fermi_levels": "above 0.41 eV", "formation_energy_in_r2scan_ev": -4.97, "bonds_of_the_added_Y": "O at 2.18, O at 2.28, O at 2.28, O at 2.29, O at 2.31, O at 2.34, O at 2.90 Å", "other_minima": [{"uncorrected_energy_over_this_in_hse06_ev": 0.11, "unpaired_electrons": 0}], "unpaired_electrons_tried_in_either_method": [0], "starts": {"HSE06": 2, "r²SCAN": 9}, "largest_force_ev_per_angstrom": 0.024}, {"charge": "−1", "unpaired_electrons": 1, "carriers": "some spread over the cell", "bonds_of_the_added_Y": "O at 2.18, O at 2.28, O at 2.28, O at 2.29, O at 2.31, O at 2.33, O at 2.91 Å", "atoms_with_most_spin": [{"atom": "In20", "spin": 0.03, "from_the_added_atom_angstrom": 6.7, "bonds": "O at 2.10, O at 2.14, O at 2.15, O at 2.23, O at 2.26 Å"}], "other_minima": [{"uncorrected_energy_over_this_in_hse06_ev": 0.2, "unpaired_electrons": 1}], "unpaired_electrons_tried_in_either_method": [1], "starts": {"HSE06": 3, "r²SCAN": 9}, "largest_force_ev_per_angstrom": 0.016}]}